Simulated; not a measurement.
{"formula": "Mn2CuZn12", "space_group": "Pmmm", "property": "relaxed structure and formation energy", "method": {"name": "r²SCAN", "program": "dft", "known_error": "On magnetic metals in our tests, it missed measured formation enthalpies by 0.08 eV per atom and volumes by 2% on average. Its competing phases and elements may have used any of our builds. Put on one zero, their energies agreed within 0.13 meV per atom in nine of ten, but about one magnetic run in fifty ended in another state."}, "notes": ["A learned potential took the relaxation's first steps, and DFT finished it. No distortion of lower symmetry was looked for, except any that an order of spins or orbitals brings, so the crystal may be unstable against one.", "The hull is built from a list of measured and predicted phases of these elements, in the same method. Most of those were relaxed by a learned potential and then loosely by DFT, which in a few left the potential's cell as it was.", "In our tests the cohesive energies of 22 transition metals missed by 0.4 eV per atom on average, and a compound carries its elements' errors in proportion.", "The states at the Fermi level are averaged over about 0.1 eV.", "A label such as Zn1 counts that element's sites, in the structure's order.", "The formation energy is relative to antiferromagnetic δ-Mn (lower in r²SCAN than its usual form), fcc Cu and hcp Zn.", "Our list of phases has no other structure of this formula, so none was compared.", "r²SCAN can give a metal moments that are too large, or that the real one lacks, and can choose the wrong order."], "caution": "Some of these results are doubtful; see the notes after them.", "values": {"formation_energy_eV_per_atom": 0.001, "energy_above_hull_meV_per_atom": 80, "cohesive_energy_eV_per_atom": 1.87, "band_gap_eV": 0.0, "states_at_fermi_level_per_eV_per_atom": 0.3, "unenhanced_sommerfeld_coefficient_mJ_per_K2_per_mol_of_atoms": 0.72, "density_g_per_cm3": 7.2, "volume_Å3_per_atom": 14.74, "magnetic_order": "antiferromagnetic", "kind_of_order_is_decided_in_this_method": false, "net_moment_μB_per_formula_unit": 0.0, "dimensions_of_bonding": 3, "is_polar": false, "nearest_neighbours_Å": {"Zn–Zn": 2.42, "Cu–Zn": 2.48, "Mn–Mn": 2.73}, "neighbours": {"Mn": "2 Mn at 2.73 Å and 12 Zn (8 at 2.78, 2 at 2.95 and 2 at 2.98 Å)", "Cu": "8 Zn (4 at 2.48 and 4 at 2.61 Å) and 2 Cu at 2.73 Å", "Zn1": "2 Cu at 2.48 Å and 9 Zn at 2.63 to 2.73 Å", "Zn2": "9 Zn at 2.52 to 2.73 Å", "Zn3": "8 Zn (2 at 2.53, 4 at 2.66 and 2 at 2.73 Å), 2 Cu at 2.61 Å and 2 Mn at 2.95 Å [anticuboctahedron]", "Zn4": "8 Zn (2 at 2.54, 4 at 2.66 and 2 at 2.73 Å) and 2 Mn at 2.98 Å", "Zn5 and Zn6": "7 Zn at 2.42 to 2.73 Å and 4 Mn at 2.78 Å"}, "lowest_mixture_of_other_formulas": [{"formula": "MnZn3", "space_group": "Pm-3m", "share_of_atoms": 0.533, "formation_energy_eV_per_atom": -0.101, "structure_is_from": "the Materials Project"}, {"formula": "CuZn7", "space_group": "P-6m2", "share_of_atoms": 0.425, "formation_energy_eV_per_atom": -0.048, "structure_is_from": "Alexandria"}, {"formula": "Cu17Zn35", "space_group": "P1", "share_of_atoms": 0.041, "formation_energy_eV_per_atom": -0.115, "structure_is_from": "the Materials Project"}], "energy_above_that_mixture_meV_per_atom": 80}, "structure": {"cell": {"a": 2.729, "b": 4.197, "c": 19.307}, "sites": [["Mn", "2q", 0, 0, 0.251], ["Cu", "1a", 0, 0, 0], ["Zn", "2r", 0, 0.5, 0.068], ["Zn", "2r", 0, 0.5, 0.4348], ["Zn", "2s", 0.5, 0, 0.1152], ["Zn", "2s", 0.5, 0, 0.3885], ["Zn", "2t", 0.5, 0.5, 0.1885], ["Zn", "2t", 0.5, 0.5, 0.3141]], "relaxed_in": "r²SCAN", "before_relaxation": {"source": "a calculated one from the Alexandria database", "space_group": "Pmmm", "cell": {"a": 2.736, "b": 4.239, "c": 19.675}, "sites": [["Mn", "2q", 0, 0, 0.2501], ["Cu", "1a", 0, 0, 0], ["Zn", "2r", 0, 0.5, 0.0677], ["Zn", "2r", 0, 0.5, 0.4353], ["Zn", "2s", 0.5, 0, 0.1166], ["Zn", "2s", 0.5, 0, 0.3849], ["Zn", "2t", 0.5, 0.5, 0.1881], ["Zn", "2t", 0.5, 0.5, 0.3119]]}}, "notes_on_the_results": {"notes": ["The magnetic order is undecided, since the lowest states are too close to rank with confidence."]}, "run_times": {"relaxation_and_ground_state": ["The learned potential PET-OMat, first guess at the structure, which DFT may not use (15 atoms): 14 s on 4 vCPUs (AMD EPYC).", "r²SCAN single point, 3 runs (15 atoms, spin-polarised): from 21 s (42 k-points) to 62 s (140 k-points, light settings) on 4 vCPUs (Intel Xeon), summing to 2.0 min.", "r²SCAN single point, 26 runs (spin-polarised): from 7 s (15 atoms, 154 k-points, light settings) to 1.9 min (60 atoms, 42 k-points, light settings) on 16 vCPUs, summing to 10 min.", "r²SCAN relaxation, 4 runs (spin-polarised): from 21 s (15 atoms, 416 k-points, 4 steps) to 2.9 min (30 atoms, 208 k-points, 4 steps) on 16 vCPUs, summing to 5.7 min.", "r²SCAN single point with band energies (30 atoms, 208 k-points, bands at 134 k-points, spin-polarised): 1.8 min on 16 vCPUs (Intel Xeon).", "Together these used 4.9 vCPU-hours."]}}